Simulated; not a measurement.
{"formula": "Tl2Sn3Te4", "space_group": "C2/m", "property": "orbital make-up of the electronic states", "method": {"name": "r²SCAN+rVV10, with Löwdin's projections of the states", "program": "our DFT code", "known_error": "In our tests on 61 crystals, our DFT code and VASP agreed within 0.05 eV on a centre and 1 point on a share nine times in ten, but another choice of orbitals often changes a share by 10 to 60% of itself, and typically moves a centre by 0.1 eV, or by 0.3 for an early metal's d and 0.7 for a metal's p."}, "notes": ["Our DFT code projects the states on free atoms' orbitals, made orthogonal by Löwdin's method, and our own script averages over energy, so counts and shares are approximate.", "A shell's centre is the mean energy of the middle 80% of its filled states, over all its element's atoms, and its marks are the means around their 10% and 90% points. Its count includes its share of the bonds, so a formally empty shell has one too.", "Energies are from the Fermi level, and states are counted down to −17 eV. A shell may have gaps between its marks, so its centre is a mean and needn't be a level. Weight in a distant band can pull a mark far out, and the centre too.", "Densities of states are of both spins, and are converged to about 5%, except beside narrow peaks and in dips. Those at the Fermi level are averaged over about 0.1 eV, so beside a steep edge they take in its tail.", "The rest of the states lies in shells that aren't named, such as most elements' outer s, or in no orbital, as between the atoms.", "These states are calculated without spin–orbit coupling, which would split Sn 5p, Te 5p and Tl 6p."], "caution": "The crystal's structure or ground state is in some doubt; see the notes after the results.", "structure": {"cell": {"a": 14.443, "b": 4.523, "c": 10.586, "beta": 117.08}, "sites": [["Tl", "4i", 0.4158, 0, 0.5799], ["Sn", "2a", 0, 0, 0], ["Sn", "4i", 0.2121, 0, 0.7939], ["Te", "4i", 0.1834, 0, 0.3027], ["Te", "4i", 0.3842, 0, 0.0806]], "relaxed_in": "r²SCAN+rVV10", "starting_structure": "a calculated one from the Alexandria database"}, "values": {"filled_shells": {"Tl 6s": {"electrons_per_atom": 1.8, "centre_eV": -5.71, "lower_mark_eV": -7.4, "upper_mark_eV": -2.0}, "Tl 6p": {"electrons_per_atom": 1.2, "centre_eV": null, "lower_mark_eV": null, "upper_mark_eV": -1.0}, "Sn 5s": {"electrons_per_atom": 1.8, "centre_eV": -6.41, "lower_mark_eV": -9.4, "upper_mark_eV": -1.2}, "Sn 5p": {"electrons_per_atom": 2.0, "centre_eV": null, "lower_mark_eV": null, "upper_mark_eV": -1.5}, "Te 5s": {"electrons_per_atom": 1.8, "centre_eV": -11.43, "lower_mark_eV": -12.4, "upper_mark_eV": -7.7}, "Te 5p": {"electrons_per_atom": 4.3, "centre_eV": -2.87, "lower_mark_eV": -6.5, "upper_mark_eV": -1.0}}, "states_at_the_fermi_level_per_eV_per_atom": 0.018, "mean_states_per_eV_per_atom_in_ranges_from_the_fermi_level": {"−1.5 to 0 eV": 0.4, "−0.3 to 0 eV": 0.07, "0 to 0.3 eV": 0.035, "0 to 1.5 eV": 0.38}, "shares_at_the_fermi_level_percent": {"Sn 5p": 34, "Te 5p": 28, "Tl 6p": 19, "Sn 5s": 10, "Te 5s": 4, "Tl 6s": 3, "the rest": 2}, "states_at_the_fermi_level_per_eV_per_atom_of_its_element": {"Tl 6s": 0.003, "Tl 6p": 0.016, "Sn 5s": 0.005, "Sn 5p": 0.019, "Te 5s": 0.002, "Te 5p": 0.011}}, "ground_state": {"method": "r²SCAN+rVV10", "program": "our DFT code", "energy_above_hull_meV_per_atom": 42, "magnetic_order": "none"}, "notes_on_the_results": {"notes": ["Part of Tl 6p lies far down, among the s bands, which pull its lower mark down to −11.5 eV, and can pull its centre too, which comes out at −3.94 eV, so neither is given as a value.", "Part of Sn 5p lies far down, among the s bands, which pull its lower mark down to −10.5 eV, and can pull its centre too, which comes out at −3.76 eV, so neither is given as a value.", "Within 1.5 eV of the Fermi level the density of states, per eV and atom and averaged over about 0.1 eV, is highest (0.80) at +1.45 eV. Within 1.5 eV of the Fermi level it is lowest (0.018) at the Fermi level.", "The remaining notes are on the crystal's structure and ground state.", "The ground state's bands, in r²SCAN+rVV10, touch or overlap only slightly, and that functional can close a real gap."]}, "run_times": {"this_property": ["Our DFT code, r²SCAN+rVV10 single point with density of states (9 atoms, 9×9×9 k-mesh, 16×16×16 k-mesh for the density of states): 4.2 min on 16 vCPUs (Intel Xeon)."]}}